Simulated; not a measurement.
{"formula": "TmOI", "space_group": "P4/nmm", "property": "point defect", "of": {"defect": "O on I's site"}, "method": {"name": "r²SCAN+rVV10 supercell at one k-point, searched from several starting structures in PBEsol, corrected for its size, and set against HSE06's band edges", "program": "VASP 6.6.1, with our DFT code for the band edges and the permittivity, and pydefect 0.10.1 for the correction"}, "notes": ["Charges from +1 to −1 were calculated, in a supercell of 48 atoms whose images lie 10.9 Å apart. There, at one mean-value k-point, away from Γ, VASP relaxed ten defect structures with PBEsol, and then, with r²SCAN+rVV10, the best at each charge that the defect held. A relaxation stops, often at its first step in the second functional, once it is predicted to gain under 4 meV more in the first or 8 meV in the second, and that gain is counted. One that runs out of steps may have up to 50 meV left. The size correction (after Kumagai and Oba) uses a static permittivity of 5.8 to 15.6 by axis.", "The competing phases have Tm only as trivalent, so a real phase with another valence could raise the defect's least cost.", "I₂ and O₂ are taken as no richer than at 1000 K and 1 bar, and all else is at 0 K.", "The remaining notes are on the crystal's structure and ground state.", "Tm is calculated as trivalent, with its 4f electrons held in the core, so their moment and levels are left out. Its PAW file is pslibrary's, regenerated with an added f projector that was set by agreement with VASP.", "Tm's empty 4f level may really lie below the conduction band, and narrow the gap.", "The gap in r²SCAN+rVV10 is usually too narrow, unless a real 4f level lies inside it.", "With spin–orbit coupling a gap in r²SCAN+rVV10 is usually too narrow, so it needn't be nearer the real one than the gap without.", "The ground state's values with spin–orbit coupling are our DFT code's without it, plus the changes that VASP finds in r²SCAN, since our DFT code can't add it with our PAW files that hold 4f electrons in the core."], "caution": "The crystal's structure or ground state is in some doubt; see the notes after the results.", "structure": {"origin_choice": 2, "cell": {"a": 3.85, "c": 9.156}, "sites": [["Tm", "2c", 0.25, 0.25, 0.1155], ["O", "2a", 0.75, 0.25, 0], ["I", "2c", 0.25, 0.25, 0.6786]], "relaxed_in": "r²SCAN+rVV10", "starting_structure": "a measured one from the Crystallography Open Database"}, "values": {"host_band_gap_eV": 4.27, "stable_charges": [1, -1], "transition_levels": [{"charges": "+1/-1", "above_valence_band_eV": 1.11, "below_conduction_band_eV": 3.16}], "formation_energy_with_fermi_level_at_valence_band_top_eV": {"+1": 2.28, "0": 3.64, "-1": 4.5}, "formation_energy_with_fermi_level_in_mid_gap_eV": 2.36, "growth_for_these_energies": {"favours_the_defect": "most", "chemical_potentials_from_elements_at_0_K_eV": {"O": -3.91, "I": -1.06}, "in_equilibrium_with": ["I₂ gas at 1000 K and 1 bar", "solid Tm₂O₃ from the Materials Project"]}, "opposite_growth": {"chemical_potentials_from_elements_at_0_K_eV": {"O": -7.16, "I": -2.13}, "in_equilibrium_with": ["elemental Tm", "solid TmI₃ (structure by analogy)"], "adds_to_formation_energy_eV": 2.18}, "capture_of_a_carrier": {"charge_before": 0, "captures": "electron", "zero_phonon_line_eV": 3.41, "relaxation_energy_eV": 1.61, "mean_phonon_energy_meV": 33, "huang_rhys_factor": 48.9, "classical_barrier_to_nonradiative_capture_eV": 0.51, "emission_peak_if_radiative_eV": 1.81, "emission_width_at_300_K_eV": 0.72}}, "ground_state": {"method": "r²SCAN+rVV10", "program": "our DFT code", "energy_above_hull_meV_per_atom": 0, "magnetic_order_without_4f_moments": "none"}, "notes_on_the_results": {"notes": ["Aligned by the mean electrostatic potential, HSE06's valence-band top lies 0.34 eV below r²SCAN+rVV10's, and its conduction-band bottom 0.23 eV above r²SCAN+rVV10's, whose gap is 3.70 eV with the supercell's settings. These values leave out spin–orbit coupling, which narrows the ground state's gap by 0.22 eV. The 4f electrons of Tm are held in the core, so any band edge, level or trapping that they would bring is left out. Unless it is said below, a deep level stays put while those edges move, so its depth changes by that edge's shift.", "The level (+1/−1) takes more than one electron at once (negative U), and there the charge 0 lies 0.25 eV higher.", "At a charge of −1, it has 5 Tm at 2.17 to 3.13 Å, 4 O at 2.50 to 2.99 Å and 3 I at 3.57 to 3.89 Å, where I had 5 Tm at 3.31 to 4.00 Å, 4 O at 3.52 Å and 4 I at 3.85 Å (of which 1 I is now 4.21 Å away), and lies 1.4 Å off the site. At a charge of +1, it has 1 I at 1.97 Å, 2 Tm at 2.33 Å and 1 O at 2.62 Å, where I had 5 Tm at 3.31 to 4.00 Å, 4 O at 3.52 Å and 4 I at 3.85 Å (of which 3 Tm are now 4.27 to 4.97 Å away, 3 O are now 3.86 to 4.93 Å away and 3 I are now 4.32 to 5.96 Å away), and lies 2.4 Å off the site.", "At a charge of 0 the defect can capture an electron from the conduction-band bottom, which frees 3.41 eV. The atoms then move, by 7.9 amu^½ Å in mass-weighted distance, and give 1.61 eV to phonons, so the emission peaks at 1.81 eV. Of that relaxation, 0.33 eV is the correction for the cell's size, mostly for the ions' polarisation beyond it. The motion and its forces are only those within the cell. By the forces that set off that motion, the phonons' mean energy is 33 meV, and so the Huang–Rhys factor is 49. That makes the band 0.54 eV wide at half its height in the cold, and 0.72 eV at 300 K. The two states' parabolas cross 0.51 eV up, which is the classical barrier to capture without light. Any error in HSE06's gap passes into these energies. This capture is at the level (0/−1), 0.86 eV above the valence-band top and 3.41 eV below the conduction-band bottom. That isn't among the levels above, since the state at a charge of 0 misses being stable by 0.25 eV where it comes nearest. In that state, with one unpaired electron and 88% of the atoms' spin on one O and one I, it has 3 Tm at 2.19 to 3.85 Å, 3 I at 2.59 to 4.03 Å and 3 O at 2.62 to 3.40 Å, where I had 5 Tm at 3.31 to 4.00 Å, 4 O at 3.52 Å and 4 I at 3.85 Å (of which 2 Tm are now 4.28 Å away, 1 O is now 4.26 Å away and 1 I is now 5.03 Å away), and lies 1.7 Å off the site. Stiff modes rule the phonons' mean energy, so the Huang–Rhys factor is a lower bound. In our tests in GaN, this method's emission peaks were 0.15 to 0.9 eV too low.", "At a charge of +1 it has moved so far that it is really an interstitial beside a vacancy. Only the nearest neighbours are listed, so longer bonds may be left out. HSE06 often makes so wide a gap too narrow, by a few tenths of an eV or, in the widest, by over 2 eV, so levels may lie further from one edge or both than is given, and one just inside the true gap may be missed. The edges' error also passes into the formation energies of charged states, and of those with a shallow or localised carrier.", "The remaining notes are on the crystal's structure and ground state.", "Learned potentials relaxed some other structures of this formula and put them higher, and DFT didn't calculate them, so one may still be lower.", "The ground state's band edges weren't searched for again with spin–orbit coupling, so its gap with that may be too wide."], "on_the_method": {"known_error": "This sort of defect wasn't checked systematically, but donors' levels deeper than 0.1 eV were 0.4 eV from measured ones on average, and anion vacancies' 0.6 eV; formation energies were 0.5 eV off for Schottky and Frenkel pairs, nearly all in halides, and a like calculation of neutral oxygen vacancies was 0.8 eV off."}}, "run_times": {"this_property": ["Our DFT code, r²SCAN single point, 2 runs (6 atoms): 8 s (294 k-points) and 10 s (72 k-points) on 4 vCPUs (Intel Xeon).", "Our DFT code, r²SCAN single point with band energies, 3 runs (6 atoms): from 6 s (72 k-points, bands at 13 k-points) to 8 s (72 k-points, bands at 65 k-points) on 4 vCPUs (Intel Xeon), summing to 20 s.", "Our DFT code, HSE06 single point with band energies (6 atoms, 36 k-points, bands at 1 k-point): 10 s on 16 vCPUs (AMD EPYC).", "Our DFT code, r²SCAN DFPT Γ-point phonons, permittivity and Born charges with their ground state (6 atoms, 72 k-points, 480-point k-mesh for the field's response in a reduced basis, 1,536-point k-mesh for the sum of the electric susceptibility): 11 min on 4 vCPUs (Intel Xeon).", "pydefect, finite-size charge corrections, 11 runs: 1 to 2 s each on 4 vCPUs (AMD EPYC), summing to 21 s.", "Its runs, timed or not, include those on the perfect crystal, and any on an element, but not those behind its hull of competing phases."]}}